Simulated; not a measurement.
{"material": "amorphous GeTe₄", "nominal_atomic_percent": {"Ge": 20.0, "Te": 80.0}, "how_its_cells_were_made": "A learned potential (a NEP) cooled 6 melts of about 100 atoms (starting temperature 1200 K) at 0.7 K/ps, under 0.3 GPa, and another, PET-MAD, annealed them. VASP, in r²SCAN+rVV10 without spin, then relaxed each glass's atoms and volume at 0 K. The melts were cooled under a load, which was chosen to bring six trial glasses near their measured densities. So fast a quench leaves more disorder than a real glass has, and the composition may really crystallise or unmix.", "cell": "Number 6 of 6. One cell's values scatter about the glass's.", "atoms_in_the_cell": {"Ge": 20, "Te": 80}, "structure": {"method": "A learned potential's quench, last relaxed in r²SCAN+rVV10 by our DFT code.", "cubic_cell_side_angstrom": 15.305, "positions_angstrom": {"Ge": [[0.85, 10.49, 11.97], [13.91, 12.84, 14.39], [6.32, 4.6, 13.45], [4.73, 7.17, 11.92], [8.4, 0.71, 10.57], [1.84, 0.83, 9.66], [8.84, 2.2, 4.24], [6.68, 12.47, 11.2], [2.8, 9.16, 9.05], [6.86, 4.75, 9.42], [10.63, 11.49, 13.53], [9.42, 2.86, 7.67], [7.81, 13.09, 7.62], [0.48, 6.01, 2.5], [14.62, 14.11, 1.22], [5.11, 7.28, 7.0], [6.44, 2.28, 1.12], [12.04, 6.06, 0.97], [13.72, 2.78, 1.89], [3.31, 0.6, 5.49]], "Te": [[13.69, 9.84, 11.37], [4.8, 11.38, 12.7], [6.4, 6.19, 0.2], [9.51, 0.18, 2.7], [1.95, 8.07, 12.48], [14.83, 4.05, 3.92], [8.61, 5.47, 7.66], [10.17, 11.29, 4.9], [5.39, 6.13, 4.64], [15.19, 12.13, 2.91], [1.83, 11.46, 9.75], [5.21, 9.13, 10.14], [14.57, 5.93, 0.14], [15.26, 2.97, 15.1], [3.74, 15.14, 11.19], [10.89, 7.08, 14.15], [11.22, 0.84, 13.76], [4.22, 13.38, 5.53], [8.59, 10.76, 10.67], [0.11, 14.35, 8.8], [13.12, 11.76, 7.64], [4.42, 5.46, 8.78], [7.8, 4.01, 2.56], [7.29, 1.76, 6.29], [3.19, 11.9, 2.67], [9.61, 14.81, 8.55], [12.27, 7.85, 8.45], [3.25, 4.39, 5.17], [10.27, 2.29, 11.62], [11.23, 10.71, 1.73], [3.83, 1.93, 1.56], [10.97, 6.16, 10.19], [3.92, 7.98, 2.7], [14.01, 0.69, 7.04], [7.81, 8.59, 4.58], [15.3, 9.42, 1.15], [9.2, 8.94, 0.99], [2.92, 5.78, 1.46], [6.98, 13.19, 5.14], [5.55, 12.92, 8.9], [10.48, 13.02, 0.35], [5.36, 13.14, 14.82], [13.0, 14.46, 12.4], [9.7, 6.47, 4.53], [11.96, 7.45, 3.25], [14.66, 4.08, 9.26], [8.57, 9.88, 13.62], [3.06, 2.08, 7.67], [11.93, 13.34, 5.72], [1.09, 7.36, 9.91], [1.02, 0.19, 15.17], [13.13, 0.35, 2.7], [0.67, 13.46, 5.29], [10.78, 12.68, 11.25], [7.16, 8.97, 7.26], [0.56, 6.77, 6.5], [7.6, 5.99, 11.64], [0.77, 2.66, 11.21], [9.48, 11.04, 7.61], [13.24, 5.85, 6.76], [1.25, 0.71, 3.98], [0.13, 8.25, 3.89], [5.79, 11.46, 1.67], [7.39, 14.57, 12.56], [6.82, 15.24, 2.14], [12.54, 5.51, 12.4], [7.61, 2.45, 14.1], [6.39, 2.18, 9.71], [12.7, 2.17, 8.94], [11.3, 3.61, 1.4], [12.96, 10.24, 14.03], [3.6, 1.5, 13.4], [3.88, 4.14, 12.52], [2.68, 9.88, 0.72], [4.93, 2.34, 4.21], [10.97, 3.05, 5.41], [5.55, 8.51, 14.12], [3.1, 8.93, 6.49], [1.1, 12.62, 13.49], [15.3, 10.71, 6.33]]}}, "density": {"method": "The volume that VASP's r²SCAN+rVV10 gave after the learned potential's quench.", "known_error": "It was about 4% under the measured density in 32 chalcogenide glasses and films.", "g_per_cm3": 5.4}, "thermal_conductivity": {"method": "Calculated by the harmonic theory of Allen and Feldman, in r²SCAN+rVV10 without spin, by our plane-wave PAW DFT code. That relaxed the cell's atoms again at its volume, to 0.003 eV/Å, and found its force constants by perturbation theory, at 300 eV and Γ. They were interpolated to 4×4×4 wavevectors, with the long-ranged forces of the Born charges. A mode's diffusivity sums its couplings to the others by the heat flux, and we gave that sum's delta function a Gaussian's standard deviation of 0.27 meV, which is four spacings of the lower half of the modes. The modes have Bose–Einstein statistics, and the structure is frozen at every temperature. Anharmonicity, the long free paths of sound waves, any electrons' heat and a film's interfaces are left out.", "known_error": "It usually reads low, and it failed its check on changes. For about 35 chalcogenide glasses and films at room temperature, it gave a median of about 0.75 of the measured value, and 0.6 to 1.15 for eight in ten. Most bulk selenides read about 0.7, as did Ge₂Sb₂Te₅, the best-measured film, while one laboratory's films and two Te-rich glasses mostly read high. It followed the changes among bulk Ge–Ga–Se glasses, but among like tellurides it did worse than assuming none. Other temperatures are unchecked, and many such glasses soften or crystallise below 600 K.", "cautions": ["Some of these results are doubtful; see the notes after them."], "at_300_k_w_per_m_k": 0.122, "along_x_y_and_z_at_300_k_w_per_m_k": [0.111, 0.121, 0.133], "by_temperature_w_per_m_k": {"100 K": 0.115, "150 K": 0.119, "200 K": 0.12, "250 K": 0.121, "300 K": 0.122, "400 K": 0.122, "500 K": 0.122, "600 K": 0.122}, "notes_on_the_results": {"cautions": ["In this cell, some interpolated modes away from Γ are imaginary, and are left out."]}}, "dielectric_response": {"method": "Perturbation theory in r²SCAN+rVV10 by our DFT code, on one shifted k-point, with the ions' part from the harmonic modes at Γ. One soft mode can dominate that part in a cell.", "known_error": "These weren't checked against measurements, and defect levels in a quenched cell's gap can inflate them. In 99 chalcogenide cells the electronic constant was a median 6% above that of a method in VASP, and the static one 9%. In this cell, the program warned that the k-points may be too few for this response.", "electronic_dielectric_constant": 17.6, "static_dielectric_constant": 30.8, "mean_born_charges_e": {"Ge": 2.11, "Te": -0.53}}, "run_times": ["r²SCAN+rVV10 relaxation, perturbation theory with a field and Allen–Feldman sums in our DFT code (100 atoms): 3,540 s on 16 vCPUs (AMD EPYC)."]}